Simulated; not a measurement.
{"formula": "Hf6Ni16Si7", "space_group": "Fm-3m", "property": "Raman spectrum", "method": {"name": "harmonic modes at Γ, from force constants by perturbation theory in r²SCAN", "program": "The DFT code, with our own scripts for the modes and their symmetries", "known_error": "In our tests on 8 metals, half of 23 measured Raman lines were met within 2.1%, but three were 13 to 15% off."}, "notes": ["The lines' areas aren't calculated.", "The k-points can move a metal's low modes far: in our tests a denser mesh raised one by half in one metal, and made a large imaginary one real in another.", "The values leave out spin–orbit coupling."], "caution": "Some of these results are doubtful; see the notes after them.", "structure": {"cell": {"a": 11.322}, "sites": [["Hf", "24e", 0.294, 0, 0], ["Ni", "32f", 0.1182, 0.1182, 0.1182], ["Ni", "32f", 0.3313, 0.3313, 0.3313], ["Si", "4a", 0, 0, 0], ["Si", "24d", 0, 0.25, 0.25]], "relaxed_in": "r²SCAN", "starting_structure": "a calculated one from the Materials Project"}, "values": {"lines_allowed_by_symmetry": 11, "strongest_line_cm-1": null, "strongest_line_percent_of_area": null, "strongest_line_efficiency_1e-9_per_cm_per_sr": null, "total_efficiency_1e-9_per_cm_per_sr": null, "lines": [{"frequency_cm-1": 89, "symmetry": "Eg", "kinetic_energy_and_motion": "Hf 92%"}, {"frequency_cm-1": 136, "symmetry": "T2g", "kinetic_energy_and_motion": "Hf 76%, Ni 24%"}, {"frequency_cm-1": 141, "symmetry": "A1g", "kinetic_energy_and_motion": "Hf 100%"}, {"frequency_cm-1": 178, "symmetry": "T2g", "kinetic_energy_and_motion": "Ni 85%"}, {"frequency_cm-1": 193, "symmetry": "T2g", "kinetic_energy_and_motion": "Ni 91%"}, {"frequency_cm-1": 197, "symmetry": "Eg", "kinetic_energy_and_motion": "Ni 92%"}, {"frequency_cm-1": 208, "symmetry": "T2g", "kinetic_energy_and_motion": "Ni 100%"}, {"frequency_cm-1": 232, "symmetry": "A1g", "kinetic_energy_and_motion": "Ni 100%"}, {"frequency_cm-1": 267, "symmetry": "T2g", "kinetic_energy_and_motion": "Ni 100%"}, {"frequency_cm-1": 268, "symmetry": "Eg", "kinetic_energy_and_motion": "Ni 100%"}, {"frequency_cm-1": 273, "symmetry": "A1g", "kinetic_energy_and_motion": "Ni 100%"}], "optical_modes_by_where_symmetry_allows_them": {"Raman": "3A1g + 3Eg + 5T2g", "infrared": "9T1u", "neither Raman nor infrared": "3A2u + 3Eu + 3T1g + 5T2u"}}, "ground_state": {"method": "r²SCAN", "program": "dft", "energy_above_hull_meV_per_atom": 0, "magnetic_order": "none"}, "notes_on_the_results": {"notes": ["In r²SCAN the crystal has no gap, so any laser would be in resonance.", "A separate calculation of its harmonic spectrum, by frozen waves, found no imaginary mode at its own wavevectors."]}, "run_times": {"this_property": ["r²SCAN DFPT Γ-point phonons with their ground state (29 atoms, 6×6×6 k-mesh): 3.0 h on 16 vCPUs (AMD EPYC)."]}}